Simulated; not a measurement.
{"formula": "RhIrZn2", "space_group": "Fm-3m", "property": "orbital make-up of the electronic states", "method": {"name": "r²SCAN, with Löwdin's projections of the states", "program": "our DFT code", "known_error": "In our tests on 61 crystals, our DFT code and VASP agreed within 0.05 eV on a centre and 1 point on a share nine times in ten, but another choice of orbitals often changes a share by 10 to 60% of itself, and typically moves a centre by 0.1 eV, or by 0.3 for an early metal's d and 0.7 for a metal's p."}, "notes": ["Our DFT code projects the states on free atoms' orbitals, made orthogonal by Löwdin's method, and our own script averages over energy, so counts and shares are approximate.", "A shell's centre is the mean energy of the middle 80% of its filled states, over all its element's atoms, and its marks are the means around their 10% and 90% points. Its count includes its share of the bonds, so a formally empty shell has one too.", "In our tests against measurement (in arXiv:1505.05245 and arXiv:2007.11150), r²SCAN put the d states of Zn and Cd 1.6 to 3.2 eV too high.", "Energies are from the Fermi level, and states are counted down to −12 eV, or −17 for Zn 3d. A shell may have gaps between its marks, so its centre is a mean and needn't be a level. Weight in a distant band can pull a mark far out, and the centre too.", "Densities of states are of both spins, and are converged to about 5%, except beside narrow peaks and in dips. Those at the Fermi level are averaged over about 0.1 eV, so beside a steep edge they take in its tail.", "The rest of the states lies in shells that aren't named, such as most elements' outer s, or in no orbital, as between the atoms. Most metals' empty p shells aren't projected on, so their neighbours' counts and shares take in part of that weight.", "These states are calculated without spin–orbit coupling, which would split Ir 5d."], "structure": {"cell": {"a": 5.988}, "sites": [["Rh", "4a", 0, 0, 0], ["Ir", "4b", 0.5, 0.5, 0.5], ["Zn", "8c", 0.25, 0.25, 0.25]], "relaxed_in": "r²SCAN", "starting_structure": "a calculated one from the Alexandria database"}, "values": {"filled_shells": {"Rh 4d": {"electrons_per_atom": 8.7, "centre_eV": -1.98, "lower_mark_eV": -4.9, "upper_mark_eV": -0.4}, "Ir 5d": {"electrons_per_atom": 8.5, "centre_eV": -2.12, "lower_mark_eV": -5.3, "upper_mark_eV": -0.4}, "Zn 3d": {"electrons_per_atom": 10.0, "centre_eV": -6.7, "lower_mark_eV": -7.1, "upper_mark_eV": -5.6}}, "states_at_the_fermi_level_per_eV_per_atom": 0.58, "mean_states_per_eV_per_atom_in_ranges_from_the_fermi_level": {"−1.5 to 0 eV": 1.26, "−0.3 to 0 eV": 1.16, "0 to 0.3 eV": 0.39, "0 to 1.5 eV": 0.25}, "shares_at_the_fermi_level_percent": {"Ir 5d": 40, "Rh 4d": 40, "Zn 3d": 3, "the rest": 17}, "states_at_the_fermi_level_per_eV_per_atom_of_its_element": {"Rh 4d": 0.93, "Ir 5d": 0.94, "Zn 3d": 0.034}}, "ground_state": {"method": "r²SCAN", "program": "our DFT code", "energy_above_hull_meV_per_atom": 37, "magnetic_order": "none"}, "notes_on_the_results": {"notes": ["Within 1.5 eV of the Fermi level the density of states, per eV and atom and averaged over about 0.1 eV, is highest (1.89) at −0.50 eV. It stays above half of that from −0.78 to −0.08 eV. Within 1.5 eV of the Fermi level it is lowest (0.12) at +1.30 eV."]}, "run_times": {"this_property": ["Our DFT code, r²SCAN single point with density of states (4 atoms, 10×10×10 k-mesh, 19×19×19 k-mesh for the density of states): 18 s on 4 vCPUs (Intel Xeon)."]}}